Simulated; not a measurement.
{"formula": "Ti4PtZn3", "space_group": "Pmma", "property": "Bader charges", "method": {"name": "r²SCAN, with Bader's analysis of the density", "program": "our DFT code", "known_error": "In our tests on over 100 crystals, our DFT code's and VASP's mean charges of an element differed by 0.01 e in the median, and by about 0.3 e at most, in perchlorates, where our DFT code's match a calculation with all the electrons."}, "notes": ["Sites are numbered by element in the order of the structure's list, and are given only where an element's atoms differ by 0.05 e or more.", "A Bader charge is not an oxidation state: in a salt it's usually smaller, and in an alloy it also counts how the atoms share the space.", "Our own script averages the atoms' charges, and gives any maximum of the density on a bond between two like atoms of a non-metal or metalloid to those atoms.", "Electrons between the atoms, as in an electride, count as an atom's unless the density has a maximum there.", "The values leave out spin–orbit coupling.", "The remaining notes are on the crystal's structure and ground state.", "r²SCAN can give a metal moments that are too large, or that the real one lacks, and can choose the wrong order."], "structure": {"cell": {"a": 9.012, "b": 5.734, "c": 4.763}, "sites": [["Ti", "4g", 0, 0.2506, 0], ["Ti", "4k", 0.25, 0.2515, 0.3514], ["Pt", "2c", 0, 0, 0.5], ["Zn", "2d", 0, 0.5, 0.5], ["Zn", "2e", 0.25, 0, 0.8389], ["Zn", "2f", 0.25, 0.5, 0.8482]], "relaxed_in": "r²SCAN", "starting_structure": "a calculated one from the Alexandria database"}, "values": {"mean_charges_e": {"Ti": 1.13, "Pt": -2.12, "Zn": -0.8}, "charges_of_unlike_sites_e": {"Zn1": -0.76, "Zn2": -0.65, "Zn3": -0.99}, "mean_basin_volumes_Å3": {"Ti": 11.5, "Pt": 24.9, "Zn": 17.3}}, "ground_state": {"method": "r²SCAN", "program": "our DFT code", "energy_above_hull_meV_per_atom": 55, "magnetic_order": "antiferromagnetic"}, "run_times": {"this_property": ["Our DFT code, r²SCAN single point with Bader charges (32 atoms, 192 k-points, spin-polarised): 2.8 min on 16 vCPUs (Intel Xeon)."]}}